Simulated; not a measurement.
{"formula": "AgCO2N6", "space_group": "P2/c", "property": "refractive index and optical absorption", "method": {"name": "r²SCAN by independent particles, moved to HSE06's gap, without excitons, local fields, phonons or spin–orbit coupling", "program": "dft", "known_error": "In our tests on 54 crystals with direct gaps over 1.2 eV, it missed the refractive index measured below the gap by 3% on average, while Abbe numbers were about a quarter too high, and absorption near the edge was often only half the measured."}, "notes": ["Local fields, which are strong in a molecule or a molecular ion, would lower the index most along its bonds, and can halve the birefringence, though they hardly changed a carbonate's.", "The onsets share the error of HSE06's gap. In our tests on 80 compounds of Cu or Ag, HSE06 missed the measured gap by 0.35 eV on average, and was usually too narrow.", "Coordinates of k are in the reciprocal axes of the conventional cell.", "The remaining notes are on the crystal's structure and ground state.", "r²SCAN puts Cu's and Ag's filled d levels too high, so such a compound's gap is typically 0.6 to 1.1 eV too narrow, and can close."], "structure": {"cell": {"a": 6.696, "b": 5.107, "c": 14.26, "beta": 93.16}, "sites": [["Ag", "2a", 0, 0, 0], ["Ag", "2e", 0, 0.0139, 0.25], ["C", "4g", 0.4575, 0.2053, 0.2026], ["O", "4g", 0.0244, 0.3784, 0.8658], ["O", "4g", 0.3261, 0.3049, 0.8215], ["N", "4g", 0.2014, 0.448, 0.8568], ["N", "4g", 0.2436, 0.3065, 0.3863], ["N", "4g", 0.2613, 0.1627, 0.0813], ["N", "4g", 0.2707, 0.149, 0.1756], ["N", "4g", 0.4308, 0.2286, 0.0495], ["N", "4g", 0.4428, 0.2556, 0.3754]], "relaxed_in": "r²SCAN", "starting_structure": "a calculated one from the Materials Cloud three-dimensional crystals database, as copied in the data set Massive Atomic Diversity"}, "values": {"refractive_index_at_long_wavelengths": 1.88, "electronic_permittivity": 3.53, "refractive_index_at_589_nm": 1.94, "refractive_index_at_589_nm_by_polarisation": {"along b": 1.82, "nearly perpendicular to the ab plane": 1.89, "at 6° from a": 2.09}, "birefringence_at_long_wavelengths": 0.252, "birefringence_at_589_nm": 0.269, "abbe_number": 21, "onset_of_direct_absorption_at_1_per_μm_eV": 3.67, "onset_above_band_gap_eV": 0.16, "onset_of_direct_absorption_at_10_per_μm_eV": 4.04, "direct_absorption_at_589_nm_per_μm": 0, "efficiency_of_an_ideal_solar_cell_0.5_μm_thick_by_direct_absorption_percent": 0.7}, "ground_state": {"method": "r²SCAN", "program": "dft", "energy_above_hull_meV_per_atom": 772, "magnetic_order": "none"}, "notes_on_the_results": {"notes": ["Every transition is moved up by 1.19 eV, which makes the least direct gap 3.59 eV, as in HSE06. The band gap in HSE06 is 3.50 eV, and without phonons nothing is absorbed between the two.", "The transition across r²SCAN's least direct gap, at the zone-boundary point k = (0, 0.5, 0), is forbidden or nearly so: its Kane energy 2|p|²/m is under 0.01 eV. The first transition at that point whose mean Kane energy is 1 eV or more lies 2.07 eV higher.", "Some polarisation reaches 1 per μm at 3.63 eV, and at 3.78 eV all of them do, a spread of 0.15 eV. The first polarisation lies along b and the last at 38° from c, 90° apart.", "Up to 11 eV, the mean ε₂, smoothed by 0.1 eV, has peaks of 4.0 at 6.3 eV, 2.0 at 8.5 eV and 2.1 at 9.9 eV."]}, "run_times": {"this_property": ["HSE06 single point with band energies (40 atoms, 30 k-points, bands at 8 k-points): 48 s on 32 vCPUs (Intel Xeon).", "r²SCAN single point with independent-particle optics (40 atoms, 40 k-points, 20-point k-mesh for the optics, 239 bands, k·p interpolation between the k-points): 55 s on 16 vCPUs (Intel Xeon).", "r²SCAN single point with independent-particle optics (40 atoms, 40 k-points, 1 k-point for the optics, 55 empty bands): 30 s on 16 vCPUs (Intel Xeon).", "Together these used 48 vCPU-minutes."]}}